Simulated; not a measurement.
{"formula": "Pt3Ag", "space_group": "Cmmm", "property": "Bader charges", "method": {"name": "r²SCAN, with Bader's analysis of the density", "program": "our DFT code", "known_error": "In our tests on over 100 crystals, our DFT code's and VASP's mean charges of an element differed by 0.01 e in the median, and by about 0.3 e at most, in perchlorates, where our DFT code's match a calculation with all the electrons."}, "notes": ["Sites are numbered by element in the order of the structure's list, and are given only where an element's atoms differ by 0.05 e or more.", "A Bader charge is not an oxidation state: in a salt it's usually smaller, and in an alloy it also counts how the atoms share the space.", "Our own script averages the atoms' charges, and gives any maximum of the density on a bond between two like atoms of a non-metal or metalloid to those atoms.", "Electrons between the atoms, as in an electride, count as an atom's unless the density has a maximum there.", "The values leave out spin–orbit coupling."], "values": {"mean_charges_e": {"Pt": -0.11, "Ag": 0.32}, "charges_of_unlike_sites_e": {"Pt1": -0.07, "Pt2": -0.12}, "mean_basin_volumes_Å3": {"Pt": 16.3, "Ag": 13.6}}, "structure": {"cell": {"a": 5.592, "b": 8.068, "c": 2.766}, "sites": [["Pt", "2a", 0, 0, 0], ["Pt", "4f", 0.25, 0.25, 0.5], ["Ag", "2b", 0.5, 0, 0]], "relaxed_in": "r²SCAN", "starting_structure": "a calculated one from the Alexandria database"}, "ground_state": {"method": "r²SCAN", "program": "our DFT code", "energy_above_hull_meV_per_atom": 6, "magnetic_order": "none"}, "run_times": {"this_property": ["Our DFT code, r²SCAN single point with Bader charges (4 atoms, 3,264 k-points): 59 s on 4 vCPUs (Intel Xeon)."]}}